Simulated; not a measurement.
{"formula": "Y2TiCo2", "space_group": "Immm", "property": "orbital make-up of the electronic states", "method": {"name": "r²SCAN, with Löwdin's projections of the states", "program": "our DFT code", "known_error": "In our tests on 61 crystals, our DFT code and VASP agreed within 0.05 eV on a centre and 1 point on a share nine times in ten, but another choice of orbitals often changes a share by 10 to 60% of itself, and typically moves a centre by 0.1 eV, or by 0.3 for an early metal's d and 0.7 for a metal's p."}, "notes": ["Our DFT code projects the states on free atoms' orbitals, made orthogonal by Löwdin's method, and our own script averages over energy, so counts and shares are approximate.", "A shell's centre is the mean energy of the middle 80% of its filled states, over all its element's atoms, and its marks are the means around their 10% and 90% points. Its count includes its share of the bonds, so a formally empty shell has one too.", "Energies are from the Fermi level, and states are counted down to −12 eV, or −17 for Y 4d and Ti 3d. A shell may have gaps between its marks, so its centre is a mean and needn't be a level. Weight in a distant band can pull a mark far out, and the centre too.", "Densities of states are of both spins, and are converged to about 5%, except beside narrow peaks and in dips. Those at the Fermi level are averaged over about 0.1 eV, so beside a steep edge they take in its tail.", "The rest of the states lies in shells that aren't named, such as most elements' outer s, or in no orbital, as between the atoms. Most metals' empty p shells aren't projected on, so their neighbours' counts and shares take in part of that weight.", "The d shell of Y is wide enough to take in part of the neighbours' states, so its weight in the filled states and at the Fermi level can be too high.", "The remaining notes are on the crystal's structure and ground state.", "r²SCAN puts the magnetic metals Cr, Fe and Co too low in energy beside many of their compounds, so one that has been made can seem unstable, most of all where that element is among its competing phases.", "r²SCAN can give a metal moments that are too large, or that the real one lacks, and can choose the wrong order."], "caution": "The crystal's structure or ground state is in some doubt; see the notes after the results.", "values": {"filled_shells": {"Y 4d": {"electrons_per_atom": 2.2, "centre_eV": -1.85, "lower_mark_eV": -3.5, "upper_mark_eV": -0.3}, "Ti 3d": {"electrons_per_atom": 2.9, "centre_eV": -1.58, "lower_mark_eV": -3.0, "upper_mark_eV": -0.3}, "Co 3d": {"electrons_per_atom": 7.9, "centre_eV": -1.99, "lower_mark_eV": -3.0, "upper_mark_eV": -0.9}}, "states_at_the_fermi_level_per_eV_per_atom": 0.69, "mean_states_per_eV_per_atom_in_ranges_from_the_fermi_level": {"−1.5 to 0 eV": 1.05, "−0.3 to 0 eV": 0.86, "0 to 0.3 eV": 0.86, "0 to 1.5 eV": 1.2}, "shares_at_the_fermi_level_percent": {"Y 4d": 35, "Co 3d": 27, "Ti 3d": 21, "the rest": 17}, "states_at_the_fermi_level_per_eV_per_atom_of_its_element": {"Y 4d": 0.61, "Ti 3d": 0.72, "Co 3d": 0.48}}, "structure": {"cell": {"a": 3.831, "b": 5.532, "c": 9.127}, "sites": [["Y", "4i", 0, 0, 0.2981], ["Ti", "2b", 0, 0.5, 0.5], ["Co", "4g", 0, 0.2837, 0]], "relaxed_in": "r²SCAN", "starting_structure": "a calculated one from the Alexandria database"}, "ground_state": {"method": "r²SCAN", "program": "our DFT code", "energy_above_hull_meV_per_atom": 129, "magnetic_order": "antiferromagnetic", "kind_of_order_is_decided_in_this_method": false}, "notes_on_the_results": {"notes": ["Within 1.5 eV of the Fermi level the density of states, per eV and atom and averaged over about 0.1 eV, is highest (1.75) at the lower end of that range. Within 1.5 eV of the Fermi level it is lowest (0.69) at +0.05 eV.", "The remaining notes are on the crystal's structure and ground state.", "The magnetic order is undecided, since the lowest states are too close to rank with confidence."]}, "run_times": {"this_property": ["Our DFT code, r²SCAN single point with density of states (10 atoms, 252 k-points, 1,632-point k-mesh for the density of states, spin-polarised): 80 s on 16 vCPUs (AMD EPYC)."]}}